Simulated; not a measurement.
{"material": "amorphous Mg₀.₇Y₀.₃O₁.₁₅ on 4H-SiC", "family": "amorphous insulators on GaN and silicon carbide", "design": {"channel": "4H-SiC", "host": "Mg", "guest": "Y", "share": 0.3, "nitrogen": 0}, "what": "one cell of amorphous Mg₀.₇Y₀.₃O₁.₁₅", "formula": "Mg38Y16O62", "method": "Quenched from the melt with the learned potential PET-MAD, which also gave the vibrations, and relaxed with its cell in r²SCAN (our DFT code). The gap with vibrations is from one snapshot, so its difference from the gap at rest is noisy. A gap is at Γ. It passes over one filled level for every 20 anions, and up to as many empty ones that are spread over fewer than ten atoms. The optical permittivity is from r²SCAN in VASP.", "check_against_measurements": {"summary": "Barriers for holes were compared with 18 photoemission values from three groups, mostly of simple oxides on GaN. A change of insulator within one group's values was 0.63 eV off, against 1.03 eV for predicting no change, but among the metal oxides alone it was hardly better than predicting no change. Barriers for electrons failed the same check (1.6 eV off, no better than no change), and oxynitrides, the interface's own dipole and the other properties are unchecked.", "properties": {"barrier for holes": {"bar": "missed, with an error in a change of 0.63 eV, where 0.5 was allowed and predicting no change gives 1.03", "least_change_taken_as_resolved": "0.65 eV"}}, "failed": {"barrier for electrons": "an error in a change of 1.63 eV, against a bar of 0.50 and 1.60 for predicting no change"}}, "known_limit": "Against 12 measured cases on GaN and SiC, ten of this method's conduction edges were within about 0.8 eV, as often high as low. MgO's was about 3 eV too low, and that of an oxide of Al and Ti 1.5 eV too high. So a change in the barrier for electrons between insulators was no better than predicting none.", "caveats": ["By our own rule, a cell is partly crystallised if its cations' strongest Bragg peak is over half a perfect crystal's. Glassy ones have 0.15 to 0.4 of it, and some lie between.", "The hybrid's gaps of these glasses can miss those of real films by about 2 eV either way. Silica's is 9.9 eV against a measured 8.9 (Afanas'ev and Stesmans, 2000), and MgO's barriers on GaN are 2.3 eV for holes and 0.1 for electrons, against a measured 1.2 and 2.8 (Supardan and colleagues, 2019)."], "quench_ps": 13.8, "partly_crystallised": false, "density_g_cm3": 3.759, "optical_permittivity_zz": 3.273, "gap_ev": {"r2scan": 3.765, "hse06": 4.712, "dielectric_dependent_pbe0": 5.958, "dielectric_dependent_pbe0_with_vibrations": 5.585}, "cations": {"Mg": {"anions_around": 4.447, "median_bond_angstrom": 2.015}, "Y": {"anions_around": 6.312, "median_bond_angstrom": 2.31}}, "largest_force_left_ev_angstrom": 0.052, "structure_from_learned_potential": {"lattice_angstrom": [[11.416, 0.0, 0.0], [0.0, 11.416, 0.0], [0.0, 0.0, 11.416]], "sites_fractional": [["O", 0.7573, 0.8226, 0.3284], ["Mg", 0.053, 0.7769, 0.7598], ["O", 0.4589, 0.2698, 0.5926], ["O", 0.9933, 0.7878, 0.3776], ["Mg", 0.2274, 0.6496, 0.6119], ["O", 0.3109, 0.1084, 0.7484], ["Y", 0.6598, 0.4407, 0.2463], ["Y", 0.1758, 0.1623, 0.424], ["Mg", 0.8716, 0.9226, 0.7429], ["Y", 0.6334, 0.6414, 0.5694], ["O", 0.2121, 0.8139, 0.5643], ["Mg", 0.5491, 0.3065, 0.7393], ["O", 0.1687, 0.5076, 0.9531], ["Mg", 0.1809, 0.4334, 0.4713], ["O", 0.9235, 0.7785, 0.1201], ["Y", 0.8297, 0.3897, 0.0179], ["Mg", 0.7785, 0.9861, 0.3307], ["Mg", 0.6447, 0.014, 0.9226], ["O", 0.6661, 0.4102, 0.894], ["Mg", 0.7584, 0.1591, 0.7902], ["O", 0.3063, 0.2822, 0.0796], ["O", 0.6296, 0.0271, 0.269], ["Y", 0.0713, 0.8854, 0.215], ["Y", 0.5997, 0.8375, 0.2128], ["O", 0.5404, 0.1039, 0.0682], ["Mg", 0.3108, 0.2707, 0.6833], ["O", 0.7143, 0.9841, 0.7607], ["O", 0.2624, 0.5822, 0.4575], ["Mg", 0.3044, 0.8698, 0.4266], ["O", 0.3124, 0.595, 0.7414], ["Y", 0.9926, 0.1615, 0.8887], ["Mg", 0.722, 0.1144, 0.1225], ["O", 0.4521, 0.6078, 0.9271], ["O", 0.7699, 0.358, 0.3986], ["O", 0.1979, 0.8658, 0.8041], ["O", 0.8427, 0.488, 0.1928], ["O", 0.4444, 0.8193, 0.1025], ["Mg", 0.4365, 0.9668, 0.0155], ["Mg", 0.6202, 0.8386, 0.7473], ["O", 0.0317, 0.0206, 0.0286], ["Y", 0.8608, 0.671, 0.2759], ["Mg", 0.9021, 0.3924, 0.5074], ["Mg", 0.1324, 0.657, 0.363], ["O", 0.3983, 0.3352, 0.8388], ["Mg", 0.8312, 0.201, 0.3698], ["Mg", 0.4335, 0.1354, 0.4825], ["Y", 0.6036, 0.359, 0.5055], ["O", 0.3609, 0.1634, 0.305], ["O", 0.9147, 0.5562, 0.941], ["Y", 0.7765, 0.7129, 0.9735], ["O", 0.6999, 0.2882, 0.1216], ["Mg", 0.8801, 0.9373, 0.0108], ["O", 0.1738, 0.7988, 0.0667], ["O", 0.6125, 0.4775, 0.6723], ["Mg", 0.9468, 0.6121, 0.5812], ["Mg", 0.2935, 0.1888, 0.9038], ["O", 0.3676, 0.5929, 0.217], ["O", 0.5586, 0.5372, 0.4218], ["O", 0.682, 0.6913, 0.8111], ["O", 0.9417, 0.817, 0.6242], ["Mg", 0.6953, 0.0274, 0.5919], ["Mg", 0.5192, 0.8735, 0.5288], ["O", 0.6837, 0.8421, 0.5742], ["Mg", 0.3067, 0.749, 0.1689], ["Mg", 0.4933, 0.6061, 0.0924], ["O", 0.307, 0.0261, 0.4931], ["O", 0.5365, 0.3044, 0.3289], ["O", 0.1878, 0.3553, 0.3139], ["O", 0.0862, 0.0332, 0.5439], ["Y", 0.5385, 0.2906, 0.9953], ["O", 0.5821, 0.1675, 0.8383], ["Y", 0.3742, 0.7552, 0.813], ["O", 0.9258, 0.8283, 0.8778], ["Mg", 0.2708, 0.1273, 0.1626], ["Mg", 0.1704, 0.9331, 0.9594], ["O", 0.4867, 0.7621, 0.6585], ["Y", 0.0339, 0.4584, 0.8003], ["Y", 0.3661, 0.3811, 0.2401], ["O", 0.0749, 0.6194, 0.6974], ["O", 0.4627, 0.7978, 0.3881], ["Mg", 0.4762, 0.0604, 0.7443], ["O", 0.1427, 0.2779, 0.8689], ["Mg", 0.0021, 0.1379, 0.1563], ["Mg", 0.061, 0.8701, 0.5135], ["O", 0.1283, 0.0723, 0.2486], ["Mg", 0.5835, 0.5525, 0.8304], ["O", 0.6622, 0.6525, 0.1445], ["Mg", 0.7674, 0.4013, 0.743], ["O", 0.7104, 0.8908, 0.0379], ["O", 0.4983, 0.9229, 0.8573], ["O", 0.0615, 0.5895, 0.218], ["O", 0.9799, 0.2504, 0.4384], ["Mg", 0.5202, 0.1502, 0.2438], ["O", 0.2158, 0.802, 0.3017], ["O", 0.8052, 0.1011, 0.9629], ["Mg", 0.2272, 0.9839, 0.6491], ["O", 0.0069, 0.3009, 0.0971], ["O", 0.8908, 0.3179, 0.8491], ["O", 0.5304, 0.0339, 0.5804], ["O", 0.8057, 0.6368, 0.4824], ["Mg", 0.9498, 0.124, 0.5676], ["O", 0.8143, 0.0615, 0.4777], ["O", 0.2876, 0.0471, 0.0108], ["Mg", 0.8264, 0.8077, 0.4908], ["O", 0.898, 0.4645, 0.6588], ["O", 0.7117, 0.2604, 0.6538], ["Mg", 0.3279, 0.4948, 0.8738], ["O", 0.8591, 0.097, 0.2309], ["Y", 0.0087, 0.4116, 0.2722], ["O", 0.5115, 0.4349, 0.1199], ["Mg", 0.1592, 0.353, 0.0249], ["O", 0.1975, 0.2986, 0.5658], ["Y", 0.0609, 0.6455, 0.0396], ["Mg", 0.4129, 0.629, 0.3807], ["O", 0.0217, 0.5114, 0.4448], ["O", 0.9206, 0.0913, 0.7319]]}, "structure_after_r2scan": {"lattice_angstrom": [[11.718, 0.129, 0.087], [0.129, 11.073, -0.024], [0.087, -0.024, 11.367]], "sites_fractional": [["O", 0.755, 0.8134, 0.3293], ["Mg", 0.0588, 0.7793, 0.7566], ["O", 0.4515, 0.2722, 0.5947], ["O", 0.9896, 0.7958, 0.3761], ["Mg", 0.2275, 0.6469, 0.6122], ["O", 0.3137, 0.1053, 0.7521], ["Y", 0.6552, 0.4457, 0.2452], ["Y", 0.1759, 0.1649, 0.4257], ["Mg", 0.8655, 0.9141, 0.7388], ["Y", 0.642, 0.6384, 0.571], ["O", 0.2061, 0.816, 0.5691], ["Mg", 0.5452, 0.3052, 0.7379], ["O", 0.1666, 0.509, 0.944], ["Mg", 0.1733, 0.436, 0.4766], ["O", 0.925, 0.7813, 0.1196], ["Y", 0.831, 0.3824, 0.0214], ["Mg", 0.7796, 0.9823, 0.3326], ["Mg", 0.6425, 0.0105, 0.9245], ["O", 0.6711, 0.4094, 0.8965], ["Mg", 0.7618, 0.1581, 0.8005], ["O", 0.2965, 0.2858, 0.0809], ["O", 0.6343, 0.0279, 0.272], ["Y", 0.0703, 0.8879, 0.216], ["Y", 0.6043, 0.8342, 0.2117], ["O", 0.5419, 0.0992, 0.0693], ["Mg", 0.3072, 0.2723, 0.6864], ["O", 0.7145, 0.9832, 0.7629], ["O", 0.2636, 0.5806, 0.4563], ["Mg", 0.3047, 0.8711, 0.4338], ["O", 0.3182, 0.5951, 0.7364], ["Y", 0.9938, 0.1525, 0.8827], ["Mg", 0.7229, 0.1078, 0.1253], ["O", 0.4505, 0.6098, 0.9233], ["O", 0.752, 0.3568, 0.4019], ["O", 0.197, 0.8674, 0.8063], ["O", 0.8456, 0.4797, 0.204], ["O", 0.4483, 0.8133, 0.1071], ["Mg", 0.4386, 0.9632, 0.0178], ["Mg", 0.6217, 0.839, 0.7441], ["O", 0.0331, 0.0165, 0.028], ["Y", 0.8721, 0.6668, 0.2755], ["Mg", 0.8814, 0.4259, 0.4889], ["Mg", 0.1358, 0.6551, 0.3592], ["O", 0.3984, 0.3339, 0.8428], ["Mg", 0.8307, 0.2052, 0.3656], ["Mg", 0.4294, 0.1358, 0.4826], ["Y", 0.592, 0.3584, 0.5025], ["O", 0.3611, 0.1559, 0.3041], ["O", 0.9149, 0.551, 0.9453], ["Y", 0.7774, 0.7064, 0.9715], ["O", 0.6984, 0.2869, 0.1246], ["Mg", 0.8826, 0.933, 0.0134], ["O", 0.1772, 0.797, 0.0707], ["O", 0.6117, 0.4721, 0.6741], ["Mg", 0.9533, 0.6185, 0.5868], ["Mg", 0.2962, 0.1888, 0.9081], ["O", 0.3678, 0.5948, 0.2223], ["O", 0.5605, 0.5434, 0.4231], ["O", 0.6847, 0.6883, 0.8106], ["O", 0.9446, 0.8084, 0.6209], ["Mg", 0.6957, 0.0606, 0.5988], ["Mg", 0.5335, 0.8755, 0.5213], ["O", 0.6902, 0.8353, 0.5749], ["Mg", 0.3073, 0.7544, 0.1747], ["Mg", 0.4898, 0.6134, 0.0899], ["O", 0.3039, 0.0318, 0.5011], ["O", 0.5263, 0.3072, 0.3284], ["O", 0.1914, 0.3537, 0.3208], ["O", 0.0823, 0.0414, 0.5434], ["Y", 0.5448, 0.2914, 0.9953], ["O", 0.5812, 0.1658, 0.8394], ["Y", 0.377, 0.7581, 0.8054], ["O", 0.9272, 0.8223, 0.8752], ["Mg", 0.2682, 0.1293, 0.1653], ["Mg", 0.1761, 0.9334, 0.9637], ["O", 0.4931, 0.7634, 0.6534], ["Y", 0.0296, 0.4508, 0.7971], ["Y", 0.363, 0.3857, 0.239], ["O", 0.0798, 0.6128, 0.6984], ["O", 0.4611, 0.8044, 0.3865], ["Mg", 0.4759, 0.06, 0.7443], ["O", 0.1405, 0.2704, 0.866], ["Mg", 0.0009, 0.1375, 0.1543], ["Mg", 0.0596, 0.8745, 0.512], ["O", 0.1263, 0.0779, 0.2487], ["Mg", 0.5848, 0.5516, 0.8331], ["O", 0.6603, 0.6447, 0.1364], ["Mg", 0.7672, 0.3958, 0.7383], ["O", 0.7131, 0.8899, 0.0409], ["O", 0.5005, 0.9201, 0.8578], ["O", 0.0656, 0.5911, 0.2109], ["O", 0.9731, 0.2681, 0.4251], ["Mg", 0.5184, 0.1473, 0.2437], ["O", 0.2136, 0.8088, 0.3081], ["O", 0.8084, 0.1021, 0.966], ["Mg", 0.2238, 0.988, 0.6527], ["O", 0.0084, 0.3013, 0.0929], ["O", 0.8886, 0.3117, 0.8454], ["O", 0.5353, 0.0382, 0.5776], ["O", 0.8138, 0.6224, 0.4815], ["Mg", 0.9454, 0.1351, 0.5656], ["O", 0.8161, 0.0642, 0.4774], ["O", 0.2914, 0.0436, 0.0151], ["Mg", 0.8296, 0.8041, 0.4893], ["O", 0.8964, 0.4639, 0.6558], ["O", 0.7078, 0.2456, 0.6537], ["Mg", 0.3272, 0.4971, 0.8735], ["O", 0.8616, 0.0908, 0.2286], ["Y", 0.0195, 0.4065, 0.2692], ["O", 0.508, 0.4361, 0.1195], ["Mg", 0.1553, 0.353, 0.0188], ["O", 0.1886, 0.3011, 0.5762], ["Y", 0.0603, 0.6506, 0.0315], ["Mg", 0.414, 0.6314, 0.3858], ["O", 0.0248, 0.525, 0.4387], ["O", 0.9183, 0.0845, 0.7287]]}, "run_times": ["r²SCAN and HSE06 on the channel's crystal in our DFT code (8 atoms): 8 s on 16 vCPUs (Intel Xeon).", "melt, quench and vibrations of the glass with PET-MAD, 6 runs (116 atoms): 1,567 to 2,259 s each on 4 vCPUs (AMD EPYC).", "r²SCAN relaxation of the glass in our DFT code, 6 runs (116 atoms): 139 to 597 s each on 16 vCPUs (AMD EPYC, Intel Xeon).", "levels of the glass in our DFT code, once with HSE06 and twice with dielectric-dependent PBE0, 6 runs (116 atoms): 293 to 658 s each on 16 vCPUs (AMD EPYC, Intel Xeon).", "melt and quench of the insulator on the channel with PET-MAD, 10 runs (294 atoms): 910 to 2,011 s each on 16 vCPUs (AMD EPYC, Intel Xeon).", "r²SCAN relaxation of the stack in our DFT code, 10 runs (390 atoms): 191 to 438 s each on 16 vCPUs (AMD EPYC, Intel Xeon)."]}